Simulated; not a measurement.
{"formula": "Cr2Ni9Zn", "space_group": "P4/mmm", "property": "magnetocrystalline anisotropy and orbital moments", "method": {"name": "r²SCAN with spin–orbit coupling, in the projected form, by second variation, summed by tetrahedra", "program": "dft", "known_error": "On 20 ferromagnetic metals in our tests, given their measured structures and orders, it had the measured easy direction for 16 and the anisotropy constant within a factor of two for 10, but another order can reverse its sign. r²SCAN has no unique form for spins that can tilt. On 60 random magnets with small cells, in the DFT code but with smearing, older PAW data and coarser k-meshes, the spin–orbit part in its multicollinear form, which we trust less, differed from the projected form's by a median of 21%, and had the other sign for 6. In the projected form, second variation came within 10% of self-consistent runs for 56 of the 58 of those that had both."}, "notes": ["The anisotropy field is 2K/M, the magnetic hardness is √(K/μ₀M²), and the bound on the energy product is for a coercivity as large as that field.", "The anisotropy is for 0 K, and includes the dipolar energy. We haven't tested the orbital moments against measurements.", "The remaining notes are on the crystal's structure and ground state.", "r²SCAN puts the magnetic metals Cr, Fe and Co too low in energy beside many of their compounds, so one that has been made can seem unstable, most of all where that element is among its competing phases.", "r²SCAN can give a metal moments that are too large, or that the real one lacks, and can choose the wrong order."], "caution": "The crystal's structure or ground state is in some doubt; see the notes after the results.", "values": {"anisotropy_constant_MJ_per_m3": 0.55, "anisotropy_energy_meV_per_magnetic_atom": 0.15, "easy_axis": "c", "direction_is_clear_of_the_k_point_error": true, "anisotropy_field_T": 5.9, "magnetic_hardness_parameter": 3.52, "bound_on_the_energy_product_kJ_per_m3": 11, "spin_magnetisation_T": 0.24, "orbital_moments_μB": {"spins along c": {"Cr": 0.003, "Ni1": 0.032, "Ni2": 0.028, "Ni3": 0.026, "Ni4": 0.035}, "spins along a": {"Cr": 0.004, "Ni1": 0.042, "Ni2": 0.025, "Ni3": 0.021, "Ni4": 0.032}}}, "structure": {"cell": {"a": 3.521, "c": 10.616}, "sites": [["Cr", "2g", 0, 0, 0.3319], ["Ni", "1c", 0.5, 0.5, 0], ["Ni", "2e", 0, 0.5, 0.5], ["Ni", "2h", 0.5, 0.5, 0.3329], ["Ni", "4i", 0, 0.5, 0.1674], ["Zn", "1a", 0, 0, 0]], "relaxed_in": "r²SCAN", "starting_structure": "a calculated one from the Alexandria database"}, "ground_state": {"method": "r²SCAN", "program": "dft", "energy_above_hull_meV_per_atom": 16, "magnetic_order": "ferrimagnetic", "kind_of_order_is_decided_in_this_method": false}, "notes_on_the_results": {"notes": ["In the calculated order, spins are parallel out to 3.57 Å, and opposed in all of the Cr–Ni1 pairs at 4.31 Å and in none of the Cr–Cr pairs at 4.98 Å. That leaves out the Ni atoms with smaller moments. An element's sites are numbered as they come in the structure. The real crystal's pattern can be another.", "Spin–orbit coupling is added to the collinear state by second variation. In r²SCAN the spin moments within atomic spheres are Cr 2.48, Ni1 −0.55, Ni2 −0.22, Ni3 −0.14, Ni4 −0.40 μB. The magnetic atoms are taken to be those of Cr and Ni1.", "The easy axis is c. Spins at right angles to it, along a, cost 0.152 meV per magnetic atom more, so K = 0.55 MJ/m³, to within about 0.09 from the k-points and how they are summed.", "In meV per magnetic atom, the energy along a less that along c is made of +0.123 from spin–orbit coupling in second variation with smearing, +0.052 from removing the smearing and −0.023 from the dipolar fields between the atoms (without a sample's shape). Half the change in each element's spin–orbit energy is Cr +0.001, Ni +0.118, Zn +0.002. That splits what two elements cause together equally between them, and would add up to the first part if second order were exact.", "Orbital moments are means over a site's atoms, projected on orthogonalised (Löwdin) atomic orbitals, in second variation, and positive where parallel to the atom's spin.", "The dipolar part is summed over the spin density of the run without spin–orbit coupling. It leaves out each atom's field on itself, taking an atom to be all the points that lie nearest to it.", "In its projected form, r²SCAN sees the spin density only along the direction that is being tested, so a tilt of the spins away from that direction has no exchange field.", "The finest k-mesh has 7,776 points. The directions' energies are summed on it by tetrahedra, which have no smearing but converge more slowly with the k-mesh. The density, the spin and orbital moments and the elements' shares have a Gaussian smearing of 0.1 eV. The PAW data and the cutoff, of 528 eV, are the defaults of the DFT code.", "The remaining notes are on the crystal's structure and ground state.", "The magnetic order is undecided, since the lowest states are too close to rank with confidence."]}, "run_times": {"this_property": ["r²SCAN single point (12 atoms, 288 k-points, spin-polarised): 19 s on 4 vCPUs (Intel Xeon).", "NumPy and SciPy, dipolar sum over the spin density: 4 s on 4 vCPUs (Intel Xeon).", "r²SCAN single point with force-theorem magnetic anisotropy, continued from the converged state, 2 runs (12 atoms, 288 k-points, spin-polarised): 2.9 min (2,304-point k-mesh for the non-self-consistent bands) and 6.7 min (7,776-point k-mesh for the non-self-consistent bands) on 4 vCPUs (Intel Xeon).", "Together these used 40 vCPU-minutes."]}}